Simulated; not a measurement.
{"formula": "SrGa2Sb2O7", "space_group": "R32", "property": "surface energy and band edges", "of": {"face": "(0 0 0 1)", "termination": "half a plane of O, with Sb at 1.35 Å beneath it as cut"}, "method": {"name": "r²SCAN on a slab, with HSE06 for the band edges that are marked so", "program": "dft", "known_error": "In our tests on ten faces, ionisation energies were on average 0.4 eV off in HSE06 and 0.8 in r²SCAN, and up to 1.1 and 1.7 too low (MgO), and seven faces' affinities 0.3 and 0.4 eV off on average, and up to 0.9 and 1.2; the surface energy is untested."}, "notes": ["The cut parts groups that share a corner in the crystal, and leaves the bridging O on only one of them. Such a face may bond again in a way that wasn't found, and lie much lower.", "The band edges are the crystal's own, and leave out the face's states in the gap.", "The cut leaves half of one plane on each side, and a face that ends in a whole plane can have very different values.", "The cut breaks 3.9 Ga–O (1.80 Å) bonds per nm², for the two new faces together.", "The slab is bare and stoichiometric. A learned potential (PET-OMat) chose its cut and starting positions, from which r²SCAN relaxed it, with its middle held. A reconstruction may have been missed.", "The values leave out spin–orbit coupling.", "The remaining notes are on the crystal's structure and ground state.", "The gap in r²SCAN is typically 20 to 30% too narrow, by our tests."], "caution": "Some of these results are doubtful; see the notes after them.", "structure": {"cell": {"a": 5.422, "c": 23.914}, "sites": [["Sr", "3a", 0, 0, 0], ["Ga", "6c", 0, 0, 0.4249], ["Sb", "6c", 0, 0, 0.2232], ["O", "3b", 0, 0, 0.5], ["O", "18f", 0.0102, 0.6267, 0.9343]], "relaxed_in": "r²SCAN", "starting_structure": "a calculated one, made by putting other elements into a structure from the Materials Project or the Crystallography Open Database and relaxing it with the learned potential PET-OMat", "slab": {"atoms": 72, "thickness_A": 23.9, "surface_cell": {"a": 5.42, "b": 9.39, "gamma": 90.0}}}, "values": {"surface_energy_J_per_m2": 0.75, "ionisation_energy_eV": 6.66, "electron_affinity_eV": 3.04, "ionisation_energy_hse06_eV": 7.1, "electron_affinity_hse06_eV": 2.77, "gap_at_face_eV": 2.93, "filled_surface_states_above_valence_top_eV": 0.69, "tensile_surface_stress_averaged_over_directions_N_per_m": 0.3, "outer_atoms_move_out_from_slab_middle_A": {"O": -0.53}}, "ground_state": {"method": "r²SCAN", "program": "dft", "energy_above_hull_meV_per_atom": 32, "magnetic_order": "none"}, "notes_on_the_results": {"notes": ["Relaxing moves O atoms by up to 1.2 Å, so the values are of a face that has rearranged, and may no longer end as it was cut.", "Another cut of this face gives 0.74 J/m²."]}, "run_times": {"this_property": ["The learned potential PET-OMat, first guess at the structure, which DFT may not use (12 atoms): 10 s on 4 vCPUs (Intel Xeon).", "The learned potential PET-OMat, screening and relaxations of candidate slabs, 3 runs (at most 128 atoms): from 94 s (1 face) to 9.8 min (13 faces) on 16 vCPUs, summing to 13 min.", "r²SCAN relaxation in a fixed cell, 7 runs (6 k-points, cell with vacuum): from 20 s (60 atoms, 6 steps) to 41 s (72 atoms, 7 steps) on 16 vCPUs, summing to 3.5 min.", "r²SCAN relaxation in a fixed cell, 2 runs (6 k-points, cell with vacuum): 55 s (48 atoms, 6 steps) and 93 s (36 atoms, 9 steps) on 4 vCPUs.", "r²SCAN single point, 8 runs: from 12 s (12 atoms, 56 k-points) to 1.8 min (36 atoms, 12 k-points, cell with vacuum) on 4 vCPUs, summing to 5.2 min.", "r²SCAN single point, 9 runs (cell with vacuum): from 14 s (48 atoms, 6 k-points) to 42 s (72 atoms, 12 k-points) on 16 vCPUs (AMD EPYC), summing to 3.9 min.", "r²SCAN single point with band energies, 4 runs (cell with vacuum): from 64 s (60 atoms, 8 k-points, bands at 18 k-points) to 91 s (72 atoms, 12 k-points, bands at 18 k-points) on 16 vCPUs (AMD EPYC), summing to 4.9 min.", "r²SCAN single point with band energies, 2 runs (12 atoms, bands at 1 k-point): 7 s (36 k-points) and 8 s (32 k-points) on 4 vCPUs (AMD EPYC).", "HSE06 single point with band energies (12 atoms, 36 k-points, bands at 2 k-points): 23 s on 16 vCPUs (AMD EPYC).", "HSE06 single point, 4 runs (6 k-points, cell with vacuum): from 66 s (36 atoms) to 99 s (48 atoms) on 16 vCPUs (AMD EPYC), summing to 5.5 min.", "Together these used 8.9 vCPU-hours.", "These runs were for 5 cuts of its faces together."]}}